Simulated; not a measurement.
{"formula": "Li2ScNpS4", "space_group": "P2/m", "property": "Mössbauer parameters", "of": {"nucleus": "237Np"}, "method": {"name": "r²SCAN", "program": "dft", "known_error": "In our tests its isomer shifts missed 6 measured ones by 6 mm/s on average, of a range of 92."}, "notes": ["The parameters are for atoms at rest. They are calculated with harder PAW data than usual. Velocities are for the γ ray of 59.54 keV. The coupling is eQVzz, for the ground level's tabulated quadrupole moment Q of +3886 mb (Stone, IAEA, INDC(NDS)-0833, 2021).", "The isomer shift is against NpAl₂, from the density at the nucleus by a straight line that is fitted to the measured shifts of 6 sites. So few sites, of which only one is in a metal, make the known error itself unsure. The one of Np(VI) was missed by 16 mm/s when it was left out of the fit. We haven't compared this nucleus's calculated couplings with measured ones.", "Spin–orbit coupling is left out, which can move the gradients at and beside Np. In our tests it moved some heavy elements' by next to nothing, and Bi's in Bi₂Se₃ by over half.", "The gradients are those of the magnetic state, whose order, uneven filling of the orbitals or slight distortion can give a site a gradient or an asymmetry that the structure's symmetry forbids.", "The remaining notes are on the crystal's structure and ground state.", "A partly filled 5f shell has several states in r²SCAN, and a calculation can end in one that is up to 0.1 eV per atom above the lowest, with another gap and another ranking of the magnetic orders.", "The ground state's moments on neptunium are the spins alone, without the orbital moments that spin–orbit coupling brings. The real moments on neptunium, and their order, may be quite different, or they may vanish.", "r²SCAN puts the filled 5f levels of neptunium too high and the empty ones too low, which can close a gap, and then makes its magnetic order unreliable.", "r²SCAN can give a metal moments that are too large, or that the real one lacks, and can choose the wrong order."], "caution": "The crystal's structure or ground state is in some doubt; see the notes after the results.", "values": {"sites": {"Np": {"isomer_shift_mm_per_s": 16, "quadrupole_coupling_mm_per_s": null}}}, "structure": {"cell": {"a": 6.542, "b": 3.85, "c": 6.697, "beta": 110.02}, "sites": [["Li", "1a", 0, 0, 0], ["Li", "1f", 0, 0.5, 0.5], ["Sc", "1e", 0.5, 0.5, 0], ["Np", "1g", 0.5, 0, 0.5], ["S", "2m", 0.2569, 0, 0.7667], ["S", "2n", 0.2487, 0.5, 0.2305]], "relaxed_in": "r²SCAN", "starting_structure": "a calculated one from the Alexandria database"}, "ground_state": {"method": "r²SCAN", "program": "dft", "energy_above_hull_meV_per_atom": 42, "magnetic_order": "ferromagnetic", "kind_of_order_is_decided_in_this_method": false}, "notes_on_the_results": {"notes": ["At Np the calculation gives a quadrupole coupling eQVzz of +26.55 mm/s, from Vzz = +13.6 at 62° to its shortest bond (to S) and η = 0.50, with Vzz in 10²¹ V/m².", "No quadrupole coupling is given as a value, since the f shell may be partly filled, and this calculation can't be relied on for which of its orbitals are filled.", "No hyperfine field is given, since at Np it usually comes mostly from the 5f electrons' orbital moment, which needs spin–orbit coupling.", "The remaining notes are on the crystal's structure and ground state.", "The magnetic order is undecided, since the lowest states are too close to rank with confidence.", "The ground state's bands, in r²SCAN, touch or overlap only slightly, and that functional can close a real gap."]}, "run_times": {"this_property": ["r²SCAN single point with electric field gradients, 2 runs (8 atoms, spin-polarised, 800 eV cutoff): 6.6 min (1,170 k-points) and 9.8 min (2,376 k-points) on 16 vCPUs (Intel Xeon)."]}}